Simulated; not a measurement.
{"series": "Ions by the loss of OMe from SiMeₙ(OMe), in the gas", "what_changes": "the number of Me ligands, n", "about": "These values are gathered from the members' own records, and the series may have further members that aren't given here. A pair of members is compared in the methods that have both. The methods disagree on it if two put it in opposite orders, each by more than any stated margin, and it's otherwise too close to tell if one is within that margin. Signs are counted likewise. A percentage is null where the mean size is within the margin. Agreement between methods doesn't show that they're right.", "quantities": [{"quantity": "the threshold at 0 K of dissociative attachment, with the electron on what is lost, in eV", "methods_and_checks": ["A threshold is the least energy that an electron has to bring for the parts at rest, with no barrier or resonance calculated, and a negative one means that the step gives out energy. Single points in PySCF, in a triple-zeta basis with diffuse functions (quadruple zeta for CCSD(T)), on ωB97X-D3(BJ) structures, with a shared spin–orbit shift and, unless the value is vertical, zero-point energy. A member may never have been made. Each ion has the lowest form that any start reached. Other isomers weren't searched for, and may lie lower. Thresholds of attachment aren't checked against measurements."], "members": [{"member": "e⁻ + Si(OMe) → Si + OCH3⁻", "ωB97M-V": 3.08, "PBE0-D3(BJ)": 3.0, "r²SCAN-D4": 2.98, "B2GP-PLYP-D3(BJ)": 3.04, "CCSD(T)": 3.0}, {"member": "e⁻ + SiMe(OMe) → SiMe + OCH3⁻", "ωB97M-V": 3.28, "PBE0-D3(BJ)": 3.1, "r²SCAN-D4": 3.07, "B2GP-PLYP-D3(BJ)": 3.22, "CCSD(T)": 3.22}, {"member": "e⁻ + SiMe2(OMe) → SiMe2 + OCH3⁻", "ωB97M-V": 2.13, "PBE0-D3(BJ)": 2.37, "r²SCAN-D4": 2.46, "B2GP-PLYP-D3(BJ)": 2.33, "CCSD(T)": 2.23}, {"member": "e⁻ + SiMe3(OMe) → SiMe3 + OCH3⁻", "ωB97M-V": 3.61, "PBE0-D3(BJ)": 3.36, "r²SCAN-D4": 3.31, "B2GP-PLYP-D3(BJ)": 3.53, "CCSD(T)": 3.57}], "agreement": {"margin": 0.05, "all methods": {"on_each_member's_sign": {"agree": 4, "disagree": 0}, "on_each_pair's_order": {"agree": 6, "disagree": 0}}, "PBE0-D3(BJ) against ωB97M-V": {"on_each_member's_sign": {"agree": 4, "disagree": 0}, "on_each_pair's_order": {"agree": 6, "disagree": 0}, "mean_difference": -0.0675, "mean_absolute_difference_as_percent_of_the_mean_size": 6.2, "mean_absolute_difference_in_changes_between_members_as_percent_of_their_mean_size": 33.8}, "r²SCAN-D4 against ωB97M-V": {"on_each_member's_sign": {"agree": 4, "disagree": 0}, "on_each_pair's_order": {"agree": 6, "disagree": 0}, "mean_difference": -0.07, "mean_absolute_difference_as_percent_of_the_mean_size": 7.8, "mean_absolute_difference_in_changes_between_members_as_percent_of_their_mean_size": 43.1}, "B2GP-PLYP-D3(BJ) against ωB97M-V": {"on_each_member's_sign": {"agree": 4, "disagree": 0}, "on_each_pair's_order": {"agree": 6, "disagree": 0}, "mean_difference": 0.005, "mean_absolute_difference_as_percent_of_the_mean_size": 3.1, "mean_absolute_difference_in_changes_between_members_as_percent_of_their_mean_size": 18.5}, "CCSD(T) against ωB97M-V": {"on_each_member's_sign": {"agree": 4, "disagree": 0}, "on_each_pair's_order": {"agree": 6, "disagree": 0}, "mean_difference": -0.02, "mean_absolute_difference_as_percent_of_the_mean_size": 2.3, "mean_absolute_difference_in_changes_between_members_as_percent_of_their_mean_size": 12.1}}}, {"quantity": "the threshold at 0 K of dissociative ionisation, in eV", "methods_and_checks": ["A threshold is the least energy that an electron has to bring for the parts at rest, with no barrier or resonance calculated, and a negative one means that the step gives out energy. Single points in PySCF, in a triple-zeta basis with diffuse functions (quadruple zeta for CCSD(T)), on ωB97X-D3(BJ) structures, with a shared spin–orbit shift and, unless the value is vertical, zero-point energy. A member may never have been made. Each ion has the lowest form that any start reached. Other isomers weren't searched for, and may lie lower. The check that follows covers only the members that are marked as within it. On 16 measured thresholds of dissociative ionisation (of halomethanes, three hydrides and three carbonyls), ωB97M-V is off by a mean of 0.25 eV (2.1%), which passes the limit of 3% that was set beforehand, as do its trends."], "members": [{"member": "e⁻ + Si(OMe) → Si⁺ + OCH3 + 2 e⁻", "ωB97M-V": 12.44, "PBE0-D3(BJ)": 12.57, "r²SCAN-D4": 12.66, "B2GP-PLYP-D3(BJ)": 12.54, "CCSD(T)": 12.66}, {"member": "e⁻ + SiMe(OMe) → SiMe⁺ + OCH3 + 2 e⁻", "ωB97M-V": 11.53, "PBE0-D3(BJ)": 11.57, "r²SCAN-D4": 11.63, "B2GP-PLYP-D3(BJ)": 11.67, "CCSD(T)": 11.77}, {"member": "e⁻ + SiMe2(OMe) → SiMe2⁺ + OCH3 + 2 e⁻", "ωB97M-V": 11.33, "PBE0-D3(BJ)": 11.31, "r²SCAN-D4": 11.33, "B2GP-PLYP-D3(BJ)": 11.46, "CCSD(T)": 11.62}, {"member": "e⁻ + SiMe3(OMe) → SiMe3⁺ + OCH3 + 2 e⁻", "ωB97M-V": 11.12, "PBE0-D3(BJ)": 10.97, "r²SCAN-D4": 10.99, "B2GP-PLYP-D3(BJ)": 11.19, "CCSD(T)": 11.36}], "agreement": {"margin": 0.05, "all methods": {"on_each_member's_sign": {"agree": 4, "disagree": 0}, "on_each_pair's_order": {"agree": 6, "disagree": 0}}, "PBE0-D3(BJ) against ωB97M-V": {"on_each_member's_sign": {"agree": 4, "disagree": 0}, "on_each_pair's_order": {"agree": 6, "disagree": 0}, "mean_difference": 0.0, "mean_absolute_difference_as_percent_of_the_mean_size": 0.7, "mean_absolute_difference_in_changes_between_members_as_percent_of_their_mean_size": 21.6}, "r²SCAN-D4 against ωB97M-V": {"on_each_member's_sign": {"agree": 4, "disagree": 0}, "on_each_pair's_order": {"agree": 6, "disagree": 0}, "mean_difference": 0.0475, "mean_absolute_difference_as_percent_of_the_mean_size": 1.0, "mean_absolute_difference_in_changes_between_members_as_percent_of_their_mean_size": 27.6}, "B2GP-PLYP-D3(BJ) against ωB97M-V": {"on_each_member's_sign": {"agree": 4, "disagree": 0}, "on_each_pair's_order": {"agree": 6, "disagree": 0}, "mean_difference": 0.11, "mean_absolute_difference_as_percent_of_the_mean_size": 0.9, "mean_absolute_difference_in_changes_between_members_as_percent_of_their_mean_size": 5.8}, "CCSD(T) against ωB97M-V": {"on_each_member's_sign": {"agree": 4, "disagree": 0}, "on_each_pair's_order": {"agree": 6, "disagree": 0}, "mean_difference": 0.248, "mean_absolute_difference_as_percent_of_the_mean_size": 2.1, "mean_absolute_difference_in_changes_between_members_as_percent_of_their_mean_size": 5.0}}}, {"quantity": "the threshold at 0 K of dissociative attachment, with the electron on what remains, in eV", "methods_and_checks": ["A threshold is the least energy that an electron has to bring for the parts at rest, with no barrier or resonance calculated, and a negative one means that the step gives out energy. Single points in PySCF, in a triple-zeta basis with diffuse functions (quadruple zeta for CCSD(T)), on ωB97X-D3(BJ) structures, with a shared spin–orbit shift and, unless the value is vertical, zero-point energy. A member may never have been made. Each ion has the lowest form that any start reached. Other isomers weren't searched for, and may lie lower. Thresholds of attachment aren't checked against measurements."], "members": [{"member": "e⁻ + Si(OMe) → Si⁻ + OCH3", "ωB97M-V": 3.26, "PBE0-D3(BJ)": 2.93, "r²SCAN-D4": 2.84, "B2GP-PLYP-D3(BJ)": 3.29, "CCSD(T)": 3.14}, {"member": "e⁻ + SiMe(OMe) → SiMe⁻ + OCH3", "ωB97M-V": 4.04, "PBE0-D3(BJ)": 3.57, "r²SCAN-D4": 3.46, "B2GP-PLYP-D3(BJ)": 3.96, "CCSD(T)": 3.92}, {"member": "e⁻ + SiMe2(OMe) → SiMe2⁻ + OCH3", "ωB97M-V": 3.27, "PBE0-D3(BJ)": 3.19, "r²SCAN-D4": 3.19, "B2GP-PLYP-D3(BJ)": 3.41, "CCSD(T)": 3.33}, {"member": "e⁻ + SiMe3(OMe) → SiMe3⁻ + OCH3", "ωB97M-V": 4.15, "PBE0-D3(BJ)": 4.02, "r²SCAN-D4": 4.02, "B2GP-PLYP-D3(BJ)": 4.25, "CCSD(T)": 4.19}], "agreement": {"margin": 0.05, "all methods": {"on_each_member's_sign": {"agree": 4, "disagree": 0}, "on_each_pair's_order": {"agree": 5, "disagree": 0, "too_close_to_tell": 1}}, "PBE0-D3(BJ) against ωB97M-V": {"on_each_member's_sign": {"agree": 4, "disagree": 0}, "on_each_pair's_order": {"agree": 5, "disagree": 0, "too_close_to_tell": 1}, "mean_difference": -0.253, "mean_absolute_difference_as_percent_of_the_mean_size": 6.9, "mean_absolute_difference_in_changes_between_members_as_percent_of_their_mean_size": 39.8}, "r²SCAN-D4 against ωB97M-V": {"on_each_member's_sign": {"agree": 4, "disagree": 0}, "on_each_pair's_order": {"agree": 5, "disagree": 0, "too_close_to_tell": 1}, "mean_difference": -0.303, "mean_absolute_difference_as_percent_of_the_mean_size": 8.2, "mean_absolute_difference_in_changes_between_members_as_percent_of_their_mean_size": 52.0}, "B2GP-PLYP-D3(BJ) against ωB97M-V": {"on_each_member's_sign": {"agree": 4, "disagree": 0}, "on_each_pair's_order": {"agree": 5, "disagree": 0, "too_close_to_tell": 1}, "mean_difference": 0.0475, "mean_absolute_difference_as_percent_of_the_mean_size": 2.4, "mean_absolute_difference_in_changes_between_members_as_percent_of_their_mean_size": 21.2}, "CCSD(T) against ωB97M-V": {"on_each_member's_sign": {"agree": 4, "disagree": 0}, "on_each_pair's_order": {"agree": 5, "disagree": 0, "too_close_to_tell": 1}, "mean_difference": -0.035, "mean_absolute_difference_as_percent_of_the_mean_size": 2.3, "mean_absolute_difference_in_changes_between_members_as_percent_of_their_mean_size": 20.3}}}]}